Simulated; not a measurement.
{"formula": "Rb3Tl3CaBr8", "space_group": "R-3m", "property": "effective masses", "method": {"name": "r²SCAN+rVV10 without spin–orbit coupling or phonons, as the bare bands' conductivity masses, averaged over each edge's carriers at 300 K", "program": "The DFT code and BoltzTraP2 26.3.1", "known_error": "Without spin–orbit coupling, masses in compounds of Tl, Pb, Bi, Po or At can be far off, and in our tests on two lead chalcogenides were about four times the measured ones or more."}, "notes": ["A carrier's mass is the harmonic mean over directions.", "The distance to the next band is the least at one k-point, among the states within 0.1 eV of the edge.", "Spin–orbit coupling on its heavy atoms can change the masses markedly.", "Coordinates of k are in the reciprocal axes of the conventional cell.", "The remaining notes are on the crystal's structure and ground state.", "Without spin–orbit coupling, the gap in r²SCAN+rVV10 of a halide of Tl or Pb is typically about 10% too narrow.", "With spin–orbit coupling a gap in r²SCAN+rVV10 is usually too narrow, so it needn't be nearer the real one than the gap without."], "structure": {"cell": {"a": 9.351, "c": 23.571}, "sites": [["Rb", "9d", 0.5, 0, 0.5], ["Tl", "9e", 0.5, 0, 0], ["Ca", "3a", 0, 0, 0], ["Br", "6c", 0, 0, 0.2522], ["Br", "18h", 0.1471, 0.8529, 0.0712]], "relaxed_in": "r²SCAN+rVV10", "starting_structure": "a calculated one from the Alexandria database"}, "values": {"electron_mass_mₑ": 0.61, "electron_masses_by_direction_mₑ": {"in the ab plane": 0.5, "along c": 1.1}, "electron_density_of_states_mass_mₑ": 0.63, "effective_density_of_conduction_states_at_300_K_per_cm3": 1.3e+19, "conduction_bottom_at": "zone-boundary point k = (0, 0, 1.5)", "distance_to_the_next_conduction_band_eV": 0.32, "hole_mass_mₑ": 1.8, "hole_masses_by_direction_mₑ": {"in the ab plane": 1.4, "along c": 4.9}, "hole_density_of_states_mass_mₑ": 4.7, "effective_density_of_valence_states_at_300_K_per_cm3": 2.5e+20, "valence_top_at": "zone-boundary point k = (0.5, 0, 0.5)", "distance_to_the_next_valence_band_eV": 0.0}, "ground_state": {"method": "r²SCAN+rVV10", "program": "dft", "energy_above_hull_meV_per_atom": 41, "magnetic_order": "none"}, "run_times": {"this_property": ["r²SCAN+rVV10 single point with band energies, 5 runs (15 atoms, 16 k-points): from 6 s (bands at 16 k-points) to 50 s (bands at 320 k-points) on 16 vCPUs (Intel Xeon), summing to 2.6 min.", "BoltzTraP2, band interpolation and Boltzmann transport (15 atoms, 5 bands, 355 irreducible k-points): 3 s on 4 vCPUs (AMD EPYC).", "Together these used 43 vCPU-minutes."]}}